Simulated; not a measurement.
{"formula": "SrC18", "space_group": "P-62m", "property": "relaxed structure and formation energy", "method": {"name": "r²SCAN+rVV10", "program": "dft", "known_error": "On layered crystals in our tests, it missed measured formation enthalpies by 0.08 eV per atom and volumes by 1.9% on average. Its competing phases and elements may have used any of our builds. Put on one zero, their energies agreed within 0.13 meV per atom in nine of ten, but about one magnetic run in fifty ended in another state."}, "notes": ["A learned potential took the relaxation's first steps, and DFT finished it. No distortion of lower symmetry was looked for, except any that an order of spins or orbitals brings, so the crystal may be unstable against one.", "The hull is built from a list of measured and predicted phases of these elements, in the same method. Most of those were relaxed by a learned potential and then loosely by DFT, which in a few left the potential's cell as it was.", "The states at the Fermi level are averaged over about 0.1 eV.", "A label such as C1 counts that element's sites, in the structure's order.", "Our list of phases has no other structure of this formula, so none was compared."], "structure": {"cell": {"a": 4.271, "c": 11.669}, "sites": [["Sr", "1a", 0, 0, 0], ["C", "1b", 0, 0, 0.5], ["C", "2d", "1/3", "2/3", 0.5], ["C", "3g", 0.3333, 0, 0.5], ["C", "6i", 0.333, 0, 0.2159], ["C", "6i", 0.667, 0, 0.2159]], "relaxed_in": "r²SCAN+rVV10", "before_relaxation": {"source": "a guess, made by putting other elements into another crystal's structure, and relaxing or resizing it with learned potentials", "space_group": "P-62m", "cell": {"a": 4.276, "c": 11.657}, "sites": [["Sr", "1a", 0, 0, 0], ["C", "1b", 0, 0, 0.5], ["C", "2d", "1/3", "2/3", 0.5], ["C", "3g", 0.3333, 0, 0.5], ["C", "6i", 0.3328, 0, 0.2092], ["C", "6i", 0.667, 0, 0.2092]]}}, "values": {"formation_energy_eV_per_atom": -0.03, "energy_above_hull_meV_per_atom": 5, "cohesive_energy_eV_per_atom": 7.44, "band_gap_eV": 0.0, "states_at_fermi_level_per_eV_per_atom": 0.12, "unenhanced_sommerfeld_coefficient_mJ_per_K2_per_mol_of_atoms": 0.29, "density_g_per_cm3": 2.74, "volume_Å3_per_atom": 9.7, "magnetic_order": "none", "dimensions_of_bonding": 2, "is_polar": false, "nearest_neighbours_Å": {"C–C": 1.42, "Sr–C": 2.89}, "neighbours": {"Sr": "12 C at 2.89 Å", "C1": "3 C at 1.42 Å", "C2": "3 C at 1.42 Å", "C3": "3 C at 1.42 Å", "C4": "3 C (2 at 1.42 and 1 at 1.43 Å) and 1 Sr at 2.89 Å", "C5": "3 C (2 at 1.42 and 1 at 1.43 Å) and 1 Sr at 2.89 Å"}, "lowest_mixture_of_other_formulas": [{"formula": "C", "share_of_atoms": 0.632}, {"formula": "SrC6", "space_group": "P6_3/mmc", "share_of_atoms": 0.368, "formation_energy_eV_per_atom": -0.095, "structure_is_from": "the Materials Project"}], "energy_above_that_mixture_meV_per_atom": 5}, "notes_on_the_results": {"notes": ["The strongest bonds, judged by their lengths, form layers, and the shortest contact between those is C–C at 3.32 Å.", "The formation energy is relative to fcc Sr (ferromagnetic in r²SCAN+rVV10, unlike the real metal; the moments lower that metal by about 8 meV per Sr atom) and graphite.", "The relaxed crystal is itself among the listed phases, one built by analogy with a form of LiC₁₈.", "No moments survive from a start with parallel spins."]}, "run_times": {"relaxation_and_ground_state": ["The learned potential PET-MAD, first guess at the structure, which DFT may not use (19 atoms): 17 s on 4 vCPUs (AMD EPYC).", "r²SCAN+rVV10 single point, 2 runs (19 atoms): 10 s (192 k-points, light settings) and 20 s (54 k-points, spin-polarised) on 4 vCPUs (AMD EPYC).", "r²SCAN+rVV10 single point (19 atoms, 192 k-points, spin-polarised, light settings): 7 s on 16 vCPUs (AMD EPYC).", "r²SCAN+rVV10 relaxation, 2 runs (19 atoms): 16 s (324 k-points, 9 steps) and 16 s (720 k-points, 6 steps) on 16 vCPUs (AMD EPYC).", "r²SCAN+rVV10 single point with band energies (19 atoms, 324 k-points, bands at 120 k-points): 15 s on 16 vCPUs (AMD EPYC).", "Together these used 18 vCPU-minutes."]}}